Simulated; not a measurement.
{"material": "amorphous SiO₂/largely crystalline HfO₂ with an oxide layer of 50% Ga and 50% Sr", "family": "dipole layers between amorphous silica and largely crystalline hafnia", "design": {"dopant": "Sr", "codopant": "Ga", "share": 50}, "added_cations_1e14_per_cm2": {"Ga": 3.63, "Sr": 3.63}, "method": "Learned potentials made this structure. NEP89 quenched the two films, and PET-MAD relaxed them, and then, with every mass set to 25 u, melted the middle of the stack at 5000 K, held it at 3200 K for 4.5 ps, cooled it to 1400 K in 9 ps and then to 100 K, and relaxed it. r²SCAN at 500 eV (PAW, Γ point, dipole correction) then relaxed it for up to 12 steps, towards 0.12 eV/Å. Atoms tagged 0 stayed where the potentials put them, and those tagged 2 moved as one body. The undoped stacks' and crystalline oxides' values were calculated beforehand in the DFT code, with the same PAW files. A threshold shift is the vacuum step of a blank, which is the same stack with a layer of HfO₂, less this stack's.", "check_against_measurements": "This method missed its check: for six elements, differences between mean shifts were 0.32 V off, where 0.25 was allowed and predicting no change gives 0.44. That supports a large change's direction, and not its size. The other quantities are unchecked. No measured shift was compared for Ga. Measured with Sr alone, in other stacks: the most negative of five caps of unknown dose (Kirsch et al., Applied Physics Letters, 2008), whose shifts were 0.25 to 0.6 V in size (Sivasubramani et al., VLSI Symposium 2007).", "limits": "There is no silicon channel, gate metal or fixed charge, and the layer was put at the interface by hand. The potentials have no explicit long-range electrostatics. PET-MAD's energies favour large dipoles more than r²SCAN's do, so it probably exaggerates differences between layers. The slab's free faces can set its gap. The melt's height is fixed by an assumed volume for each oxide, which the added thickness mostly repeats.", "note": "This is one small glass. Its step scatters from glass to glass by 0.6 to 1.2 V, depending on the layer, so only the mean of many is a prediction. A state's shares are as the DFT code divides it among the atoms, and another division would give other shares.", "zero_of_the_shifts": "The blank only adds HfO₂ to HfO₂, which should shift nothing, yet its vacuum step lies 0.26 ± 0.05 V from that of the stack with no layer, for an unknown cause. So the zero of these shifts is unsure by about that much, and those from the blank were mostly more negative than the measured ones.", "threshold_shift_of_all_cells_V": {"mean": -0.615, "standard_error": 0.08, "cells": 128, "mean_from_the_stack_with_no_layer": -0.35}, "r2SCAN": {"vacuum_step_hafnia_less_silica_eV": -0.386, "slab_gap_eV": 4.012, "highest_filled_state_shares": {"O": 0.94, "Si": 0.0, "Hf": 0.04, "Ga": 0.01, "Sr": 0.01}, "lowest_empty_state_shares": {"O": 0.62, "Si": 0.09, "Hf": 0.05, "Ga": 0.12, "Sr": 0.12}, "threshold_shift_V": -1.003, "largest_force_left_eV_per_angstrom": 0.098, "dopants": {"Ga": {"effective_coordination_number": 4.11, "oxygen_bond_angstrom": 1.872, "share_of_its_oxygens_on_Si": 0.41, "share_of_its_oxygens_on_Hf": 0.59}, "Sr": {"effective_coordination_number": 5.25, "oxygen_bond_angstrom": 2.493, "share_of_its_oxygens_on_Si": 0.32, "share_of_its_oxygens_on_Hf": 0.79}}, "Si_O_Si_bridges": 42, "oxygens_on_one_Si": 12, "O_O_bonds": 0}, "structure_from_the_learned_potentials": {"cell_angstrom": [10.5, 10.5, 29.0], "elements": "O O O Si O O Si Si O O O O O O Si O O Si Si O O O Si O O Si Si Si Si O O O Si Si O O O O O O O O O Si O Si O O O O O O Si Si Si O Si O Si O Si O O Si O Si Si O O O O O O O Hf O O O Hf O O O Hf O O O O Hf Hf Hf O Hf Hf Hf O Hf Hf O Hf O Hf Hf O O O Hf Hf O O O O O Hf O O O Hf O O O Hf Hf O Hf O Hf Hf O O O O O O O O O Hf O O O O O O O Ga O O O O Ga O O O Sr O Ga Sr Sr Sr O Ga O", "tags": "001010111011001110000110000011110101011110001100110011000111111100001100212122211211121222112121112111212212211112122212222121111112221122221212111111111111111111", "positions_angstrom": [[1.993, 1.491, 8.924], [4.124, 2.274, 7.527], [2.316, 9.679, 12.482], [9.264, 4.665, 6.003], [8.647, 9.238, 10.228], [5.684, 2.677, 5.496], [5.085, 9.644, 9.48], [5.226, 4.024, 10.223], [8.093, 1.325, 10.042], [8.797, 4.752, 7.557], [2.908, 10.207, 15.072], [0.895, 5.535, 9.326], [2.145, 7.383, 7.987], [10.11, 0.345, 8.679], [3.649, 5.86, 12.281], [4.492, 6.67, 18.304], [3.767, 3.49, 9.681], [0.971, 0.713, 7.916], [4.201, 2.12, 5.921], [4.209, 0.537, 5.559], [8.827, 8.846, 6.012], [6.025, 2.87, 11.064], [8.648, 0.026, 9.243], [0.707, 1.694, 6.634], [6.186, 9.282, 5.992], [2.077, 8.446, 6.754], [9.853, 7.606, 6.322], [4.667, 9.713, 6.38], [6.718, 1.421, 10.941], [4.945, 8.737, 16.019], [8.181, 6.617, 10.299], [6.34, 4.439, 9.069], [0.854, 7.152, 8.952], [8.61, 5.221, 11.047], [7.365, 2.613, 7.626], [4.81, 5.148, 11.343], [4.688, 10.034, 7.968], [3.731, 9.322, 10.282], [2.184, 5.313, 11.742], [0.866, 7.54, 10.553], [7.06, 0.945, 12.438], [10.065, 7.369, 7.948], [2.804, 2.816, 5.348], [7.881, 3.848, 8.544], [5.704, 0.459, 10.159], [1.896, 10.494, 13.81], [1.689, 9.894, 7.359], [1.978, 3.761, 7.625], [1.17, 7.491, 15.28], [3.703, 7.426, 11.961], [3.549, 8.567, 6.079], [7.71, 10.076, 8.015], [4.102, 10.092, 16.171], [0.957, 5.885, 10.906], [2.926, 2.761, 8.494], [8.186, 3.61, 5.329], [1.425, 3.113, 6.24], [6.17, 8.409, 9.71], [10.426, 8.206, 14.561], [3.492, 10.239, 17.71], [7.539, 8.095, 10.532], [7.807, 5.157, 12.452], [1.675, 1.562, 13.718], [3.665, 9.024, 11.886], [9.304, 6.249, 5.586], [7.235, 2.443, 6.004], [7.643, 9.903, 6.405], [7.726, 0.898, 5.713], [8.624, 3.963, 10.004], [10.159, 5.22, 11.618], [0.268, 4.088, 5.669], [0.856, 7.983, 5.771], [8.254, 4.845, 23.618], [9.342, 8.416, 19.925], [1.71, 3.092, 23.242], [4.938, 1.014, 16.149], [8.252, 1.345, 23.614], [0.239, 10.093, 21.857], [9.625, 8.342, 22.143], [4.099, 1.235, 20.0], [7.112, 10.054, 14.758], [0.237, 3.094, 21.855], [6.959, 8.463, 16.036], [1.718, 8.331, 19.427], [9.329, 4.836, 20.033], [2.962, 10.1, 21.659], [6.831, 1.406, 19.696], [1.711, 10.093, 23.244], [1.711, 6.591, 23.238], [6.962, 6.592, 23.246], [6.832, 5.009, 19.29], [2.599, 3.031, 19.595], [4.377, 8.345, 22.14], [2.758, 10.012, 19.608], [3.005, 8.345, 23.61], [7.917, 10.055, 19.566], [8.139, 6.704, 19.467], [8.992, 10.458, 17.878], [6.958, 3.092, 23.243], [0.678, 0.611, 16.656], [7.847, 3.214, 19.477], [0.157, 4.831, 18.406], [0.562, 1.344, 23.67], [9.254, 3.189, 18.038], [3.005, 4.842, 23.608], [9.625, 1.343, 22.143], [10.389, 1.484, 18.309], [5.814, 8.346, 23.671], [5.487, 3.092, 21.852], [4.149, 8.476, 20.022], [9.321, 1.354, 20.053], [1.777, 6.122, 17.671], [5.339, 1.304, 18.311], [2.964, 6.594, 21.654], [9.149, 1.789, 14.847], [5.489, 6.594, 21.856], [4.372, 1.342, 22.143], [0.564, 4.846, 23.668], [7.077, 7.4, 17.733], [8.213, 10.093, 21.659], [6.96, 10.093, 23.242], [9.623, 4.843, 22.143], [8.255, 8.343, 23.616], [5.086, 4.634, 18.094], [0.564, 8.34, 23.669], [2.794, 6.585, 19.458], [2.518, 5.823, 15.611], [4.063, 4.799, 16.386], [3.913, 2.86, 18.099], [1.548, 4.869, 19.882], [9.291, 8.826, 15.64], [8.212, 6.593, 21.66], [0.239, 6.592, 21.849], [5.813, 4.843, 23.667], [6.423, 2.996, 17.754], [6.865, 8.277, 20.079], [4.376, 4.843, 22.138], [5.811, 1.342, 23.669], [2.958, 3.088, 21.655], [3.004, 1.344, 23.618], [4.057, 4.686, 19.898], [8.209, 3.096, 21.658], [1.51, 1.132, 19.552], [5.491, 10.094, 21.85], [9.761, 0.254, 15.527], [9.699, 7.308, 13.46], [1.264, 3.105, 18.001], [1.314, 4.395, 15.271], [3.601, 5.657, 13.856], [7.949, 6.789, 13.323], [6.218, 9.908, 18.162], [9.478, 6.357, 17.955], [4.844, 9.689, 12.732], [6.833, 1.98, 14.87], [0.409, 9.769, 14.115], [5.565, 8.159, 18.774], [0.082, 3.328, 13.564], [2.568, 2.397, 16.002], [0.156, 8.377, 17.676], [7.259, 8.2, 12.161], [6.59, 9.76, 13.059], [6.992, 7.015, 14.788]]}, "structure_after_r2SCAN": {"cell_angstrom": [10.5, 10.5, 29.0], "elements": "O O O Si O O Si Si O O O O O O Si O O Si Si O O O Si O O Si Si Si Si O O O Si Si O O O O O O O O O Si O Si O O O O O O Si Si Si O Si O Si O Si O O Si O Si Si O O O O O O O Hf O O O Hf O O O Hf O O O O Hf Hf Hf O Hf Hf Hf O Hf Hf O Hf O Hf Hf O O O Hf Hf O O O O O Hf O O O Hf O O O Hf Hf O Hf O Hf Hf O O O O O O O O O Hf O O O O O O O Ga O O O O Ga O O O Sr O Ga Sr Sr Sr O Ga O", "tags": "001010111011001110000110000011110101011110001100110011000111111100001100212122211211121222112121112111212212211112122212222121111112221122221212111111111111111111", "positions_angstrom": [[1.993, 1.491, 8.924], [4.124, 2.274, 7.527], [2.273, 9.387, 12.437], [9.264, 4.665, 6.003], [8.664, 9.132, 10.183], [5.684, 2.677, 5.496], [5.117, 9.526, 9.456], [5.257, 3.935, 10.242], [8.132, 1.22, 10.12], [8.797, 4.752, 7.557], [2.796, 9.753, 15.039], [0.892, 5.526, 9.275], [2.145, 7.383, 7.987], [10.11, 0.345, 8.679], [3.701, 5.743, 12.294], [4.378, 6.16, 18.223], [3.78, 3.46, 9.682], [0.971, 0.713, 7.916], [4.201, 2.12, 5.921], [4.209, 0.537, 5.559], [8.827, 8.846, 6.012], [6.029, 2.723, 11.006], [8.664, -0.039, 9.255], [0.707, 1.694, 6.634], [6.186, 9.282, 5.992], [2.077, 8.446, 6.754], [9.853, 7.606, 6.322], [4.667, 9.713, 6.38], [6.738, 1.287, 10.987], [4.848, 8.289, 15.93], [8.234, 6.514, 10.262], [6.364, 4.419, 9.106], [0.854, 7.152, 8.952], [8.675, 5.106, 10.996], [7.365, 2.613, 7.626], [4.871, 5.004, 11.404], [4.688, 10.034, 7.968], [3.785, 9.156, 10.281], [2.267, 5.329, 11.618], [0.859, 7.5, 10.554], [7.066, 0.825, 12.497], [10.065, 7.369, 7.948], [2.804, 2.816, 5.348], [7.881, 3.848, 8.544], [5.769, 0.287, 10.194], [1.775, 10.093, 13.802], [1.689, 9.894, 7.359], [1.978, 3.761, 7.625], [1.053, 7.034, 15.212], [3.933, 7.31, 12.065], [3.549, 8.567, 6.079], [7.71, 10.076, 8.015], [3.995, 9.632, 16.115], [0.974, 5.833, 10.868], [2.926, 2.761, 8.494], [8.186, 3.61, 5.329], [1.425, 3.113, 6.24], [6.21, 8.281, 9.604], [10.342, 7.815, 14.499], [3.413, 9.75, 17.666], [7.556, 7.98, 10.483], [7.797, 4.958, 12.332], [1.572, 1.165, 13.744], [3.708, 8.887, 11.898], [9.304, 6.249, 5.586], [7.235, 2.443, 6.004], [7.643, 9.903, 6.405], [7.726, 0.898, 5.713], [8.685, 3.854, 9.951], [10.217, 5.092, 11.558], [0.268, 4.088, 5.669], [0.856, 7.983, 5.771], [8.124, 4.33, 23.542], [9.219, 7.934, 19.8], [1.58, 2.577, 23.166], [4.828, 0.553, 16.11], [8.122, 0.831, 23.538], [0.108, 9.578, 21.781], [9.495, 7.828, 22.068], [3.98, 0.718, 19.94], [7.085, 9.715, 14.792], [0.106, 2.58, 21.779], [6.855, 8.051, 15.987], [1.602, 7.828, 19.374], [9.206, 4.324, 19.958], [2.831, 9.585, 21.583], [6.712, 0.906, 19.632], [1.581, 9.578, 23.169], [1.581, 6.077, 23.162], [6.831, 6.078, 23.17], [6.716, 4.503, 19.203], [2.48, 2.536, 19.538], [4.247, 7.83, 22.065], [2.632, 9.51, 19.546], [2.875, 7.83, 23.535], [7.805, 9.547, 19.478], [8.012, 6.198, 19.382], [8.793, 10.041, 17.693], [6.827, 2.577, 23.167], [0.609, 0.007, 16.702], [7.736, 2.709, 19.404], [0.04, 4.327, 18.343], [0.432, 0.829, 23.595], [9.142, 2.692, 17.969], [2.875, 4.327, 23.533], [9.494, 0.828, 22.067], [10.309, 0.997, 18.25], [5.684, 7.832, 23.595], [5.357, 2.577, 21.777], [4.031, 7.965, 19.941], [9.204, 0.803, 19.955], [1.662, 5.639, 17.607], [5.214, 0.793, 18.276], [2.833, 6.08, 21.579], [9.102, 1.351, 15.02], [5.359, 6.08, 21.78], [4.242, 0.827, 22.067], [0.434, 4.331, 23.592], [6.974, 6.924, 17.646], [8.082, 9.578, 21.584], [6.83, 9.578, 23.167], [9.493, 4.329, 22.068], [8.125, 7.828, 23.54], [4.968, 4.13, 18.029], [0.434, 7.826, 23.593], [2.685, 6.09, 19.395], [2.415, 5.384, 15.559], [3.948, 4.281, 16.308], [3.81, 2.367, 18.06], [1.431, 4.37, 19.813], [9.189, 8.327, 15.607], [8.081, 6.078, 21.584], [0.109, 6.078, 21.773], [5.682, 4.328, 23.592], [6.318, 2.484, 17.668], [6.744, 7.766, 20.008], [4.246, 4.328, 22.063], [5.681, 0.828, 23.593], [2.828, 2.574, 21.58], [2.873, 0.83, 23.543], [3.936, 4.195, 19.831], [8.079, 2.582, 21.583], [1.401, 0.647, 19.511], [5.361, 9.579, 21.774], [9.542, -0.25, 15.705], [9.602, 7.033, 13.33], [1.154, 2.606, 17.925], [1.251, 3.946, 15.159], [3.533, 5.434, 13.843], [7.845, 6.571, 13.221], [6.11, 9.403, 18.096], [9.355, 5.833, 17.874], [4.817, 9.68, 12.734], [6.797, 1.676, 15.134], [0.317, 9.36, 14.093], [5.448, 7.653, 18.696], [-0.105, 2.797, 13.585], [2.509, 1.964, 15.945], [0.079, 7.828, 17.603], [7.216, 8.071, 12.103], [6.573, 9.621, 13.067], [6.871, 6.656, 14.682]]}, "run_times": ["melt and quench of 2 cells with the learned potential PET-MAD, 64 runs (162 atoms): 2,303 to 5,479 s each on 4 vCPUs (AMD EPYC, Intel Xeon).", "r²SCAN relaxation, 128 runs (162 atoms): 106 to 926 s each on 16 vCPUs (AMD EPYC, Intel Xeon).", "HSE06 single point, 4 runs (162 atoms): 407 to 569 s each on 16 vCPUs (AMD EPYC)."]}